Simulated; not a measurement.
{"formula": "CeBr2", "space_group": "R3m", "property": "relaxed structure and formation energy", "method": {"name": "r²SCAN+rVV10", "program": "dft", "known_error": "On layered crystals in our tests, it missed measured formation enthalpies by 0.08 eV per atom and volumes by 1.9% on average. Its competing phases and elements may have used any of our builds. Put on one zero, their energies agreed within 0.13 meV per atom in nine of ten, but about one magnetic run in fifty ended in another state."}, "notes": ["A learned potential took the relaxation's first steps, and DFT finished it. No distortion of lower symmetry was looked for, except any that an order of spins or orbitals brings, so the crystal may be unstable against one.", "The hull is built from a list of measured and predicted phases of these elements, in the same method. Most of those were relaxed by a learned potential and then loosely by DFT, which in a few left the potential's cell as it was.", "A label such as Br1 counts that element's sites, in the structure's order.", "The formation energy is relative to fcc Ce and solid Br₂.", "r²SCAN leaves the 4f electron of trivalent Ce at the Fermi level, which can make an insulator a metal. A partly filled 4f shell has several states in r²SCAN, and a calculation can end in one that is up to 0.1 eV per atom above the lowest.", "Beside the open 4f shell of trivalent Ce, Eu or Yb, the gap in r²SCAN+rVV10 usually opens at the 4f levels, and was 4 to 8 times too narrow in our tests on five oxides.", "r²SCAN+rVV10 can choose the wrong magnetic order, or give one to a crystal that really has none.", "The moment on Ce is the spin alone, without the orbital moment, which opposes the spin and is usually larger."], "caution": "Some of these results are doubtful; see the notes after them.", "values": {"formation_energy_eV_per_atom": -1.971, "energy_above_hull_meV_per_atom": 5, "cohesive_energy_eV_per_atom": 4.41, "band_gap_eV": 0.47, "gap_is_direct": false, "least_direct_gap_eV": 0.5, "density_g_per_cm3": 5.06, "volume_Å3_per_atom": 32.8, "magnetic_order": "ferromagnetic", "kind_of_order_is_decided_in_this_method": false, "net_moment_μB_per_formula_unit": 2.0, "dimensions_of_bonding": 2, "is_polar": true, "nearest_neighbours_Å": {"Ce–Br": 3.02}, "neighbours": {"Ce": "6 Br at 3.02 Å [CeBr₆ trigonal prism]", "Br1": "3 Ce at 3.02 Å", "Br2": "3 Ce at 3.02 Å"}, "lowest_mixture_of_other_formulas": [{"formula": "Ce2Br5", "space_group": "P2_1/m", "share_of_atoms": 0.933, "formation_energy_eV_per_atom": -2.117, "structure_is_from": "the Materials Project"}, {"formula": "Ce", "share_of_atoms": 0.067}], "energy_above_that_mixture_meV_per_atom": 5}, "structure": {"cell": {"a": 4.047, "c": 20.812}, "sites": [["Ce", "3a", 0, 0, 0], ["Br", "3a", 0, 0, 0.2414], ["Br", "3a", 0, 0, 0.4253]], "relaxed_in": "r²SCAN+rVV10", "before_relaxation": {"source": "a calculated one from the Open Quantum Materials Database", "space_group": "R3m", "cell": {"a": 4.064, "c": 21.967}, "sites": [["Ce", "3a", 0, 0, 0], ["Br", "3a", 0, 0, 0.2454], ["Br", "3a", 0, 0, 0.4214]]}}, "notes_on_the_results": {"notes": ["Through its 6 Br, Ce shares edges with 6 Ce.", "The strongest bonds, judged by their lengths, form layers, and the shortest contact between those is Br–Br at 3.89 Å.", "Another structure of this formula, one built by analogy with a form of LaBr₂, in space group P6_3/mmc, lies 27 meV per atom above the crystal.", "The magnetic order is undecided, since the lowest states are too close to rank with confidence.", "A distortion to a lower symmetry strains the crystal by up to 0.7%, which is averaged out in the structure that is given. Before that averaging, Ce has 6 Br (2 at 3.00 and 4 at 3.03 Å).", "The band gap is indirect, from a point near k = (0.29, 0.29, 1.35) to the zone-boundary point k = (0, 0.5, 1). Both edges of the gap belong to the majority spin. The least direct gap within one spin lies at a point near k = (0.29, 0.29, 1.35). Here k is in the reciprocal axes of the conventional cell."]}, "run_times": {"relaxation_and_ground_state": ["The learned potential PET-MAD, first guess at the structure, which DFT may not use (3 atoms): 18 s on 4 vCPUs (AMD EPYC).", "r²SCAN+rVV10 single point, 17 runs (spin-polarised): from 25 s (3 atoms, 196 k-points, light settings) to 3.1 min (6 atoms, 128 k-points, light settings) on 4 vCPUs (Intel Xeon), summing to 29 min.", "r²SCAN+rVV10 single point, 2 runs (spin-polarised): 40 s (12 atoms, 64 k-points, light settings) and 54 s (6 atoms, 192 k-points) on 16 vCPUs (Intel Xeon).", "r²SCAN+rVV10 relaxation (3 atoms, 400 k-points, spin-polarised, 11 steps): 6.1 min on 4 vCPUs (Intel Xeon).", "r²SCAN+rVV10 relaxation, 3 runs (spin-polarised): from 46 s (3 atoms, 196 k-points, 8 steps) to 4.0 min (12 atoms, 48 k-points, 7 steps) on 16 vCPUs (AMD EPYC), summing to 6.5 min.", "r²SCAN+rVV10 relaxation (12 atoms, 120 k-points, spin-polarised, 2 steps): 2.5 min on 32 vCPUs (Intel Xeon).", "r²SCAN+rVV10 single point (3 atoms, 256 k-points, light settings): 7 s on 4 vCPUs (Intel Xeon).", "r²SCAN+rVV10 single point (6 atoms, 96 k-points, spin-polarised, light settings): 7 s on 16 vCPUs (AMD EPYC).", "r²SCAN+rVV10 relaxation, with its SCF unconverged, 2 runs (12 atoms, spin-polarised): 2.6 min (48 k-points) and 6.4 min (120 k-points) on 16 vCPUs (Intel Xeon).", "r²SCAN+rVV10 single point with band energies (3 atoms, 405 k-points, bands at 358 k-points, spin-polarised): 53 s on 16 vCPUs (Intel Xeon).", "r²SCAN+rVV10 single point with band energies, 2 runs (3 atoms, 405 k-points, spin-polarised): 4.0 min (bands at 15 k-points) and 4.0 min (bands at 39 k-points) on 4 vCPUs (Intel Xeon).", "Together these used 9.1 vCPU-hours."]}}